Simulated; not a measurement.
{"title": "Diffusion of Li through OsAl, by Al vacancies", "series": ["Guests in OsAl, on the Al site", "Li in intermetallic compounds, on a host atom's site"], "method": "Plane-wave PAW DFT in our DFT code, in a neutral periodic cell of the ideal crystal, of fixed size, at 0 K, with no zero-point energy or spin–orbit coupling. The learned potentials PET-MAD-S 1.6 and PET-OMat-S 1.0 proposed starting structures, and give none of the values. r²SCAN relaxed them with quicker settings: a 2×2×2 k-mesh, a smearing of 0.2 eV, coarser grids, larger cores for a host's late metals, and plane waves that fade out around 390 eV. r²SCAN's energies are single points at those structures, on a 5×5×5 mesh (interpolated from a coarser one) with that cutoff at 570 eV and a search for lower electronic and magnetic states, and are extrapolated from a smearing of 0.1 eV to none. PBEsol, RPBE and optB86b-vdW gave single points on the coarse mesh, with spin only where r²SCAN has moments and with those structures stretched to each one's own lattice, and take r²SCAN's correction for the mesh.", "search": "As the barrier was high, each potential led a search of its own. In the one that is kept, the potential found 14 forms and tried 94 paths between them. Over both, r²SCAN made 82 relaxations, screened the saddles that could matter by single points, and made 47 climbing-image elastic bands, from bent starts. No saddle's vibrations were calculated. The search allows one vacancy, within 5.4 Å of the guest, and at most one host atom on a wrong site, so it leaves out clusters of vacancies. This is diffusion through the perfect lattice, while in a real film grain boundaries are often much faster.", "definitions": "The migration barrier is the highest saddle of the lowest path found on which the guest can travel without end, over the defect's lowest form. The pair has to travel as a whole, so the vacancy must also get round the guest, or leave it and come back. A binding energy is positive where the two attract. The activation energies are the highest saddle over the lone guest on its site, with and without the cost of making the vacancy, and hold at low temperature while few guests are paired. But where a vacancy costs less than the binding energy, most guests on these sites are paired in equilibrium, so the one with equilibrium vacancies counts from the pair, and equals the migration barrier. Clusters aren't allowed for. A guest that prefers another sort of site has to pay that difference too. A removed host atom goes to a reservoir at either of two limits. Each is where the host meets that pure element (hexagonal close-packed Os; face-centred cubic Al) or, if that comes first, where the other element's vacancies cost nothing. Each method has its own limits, which are named as in r²SCAN. These are outer bounds, which ignore antisites, the host's other compounds and any that the guest would form. A relaxation volume is by how much the defect would swell a free crystal, and directions are on the conventional cell's three axes.", "known_errors": "Against measurements, the main method's activation energies with equilibrium vacancies, taken at a pure element's chemical potential or midway between the two and not at these records' narrower limits, were 51% off on average (2.25 eV, and at worst 101% too high, for Mo in MoSi₂) for 10 cases in TiC, ZrC, NbC, NiAl, MoSi₂, TiSi₂, CoSi₂ and TiN, and 9 were too high. That misses our mark for the values. The other functionals erred alike. The cell's size and the search's limits explain a part. The rest, which wasn't tested, is probably that real samples are off stoichiometry, and diffuse by clusters of defects or along boundaries. So diffusion in a real film may be many decades faster. The barrier wasn't checked apart from the other terms. In tests, a final mesh 1.6 times as dense moved 9 barriers by 0.01 eV on average (0.4% of their size, and 0.03 eV at most), and 21 vacancies' formation energies by 0.03 eV on average (1.4% of their size, and 0.13 eV at most). Cells of twice the size moved 14 barriers by 0.09 eV on average (3.0% of their size, and 0.39 eV at most), and 12 vacancies' formation energies by 0.07 eV on average (2.3% of their size, and 0.29 eV at most). VASP in our DFT code's place moved 7 barriers by 0.01 eV on average (0.3% of their size, and 0.02 eV at most), and 4 vacancies' formation energies by 0.01 eV on average (0.3% of their size, and 0.02 eV at most). The search can miss a lower path or form. Of 53 routes that a test searched again, twice as hard and with other potentials, 4 ended with a saddle or a resting form over 0.1 eV lower, and 2 with one that much higher, by up to 23% of the barrier. Binding energies are less sure in proportion. The denser mesh moved 7 of them by 0.03 eV on average (9% of their size, and 0.06 eV at most), and the larger cells moved 10 by 0.04 eV (10%, and 0.14 eV at most).", "doubts": ["Some of these results are doubtful; see the notes after them."], "host": {"name": "OsAl", "structure": "CsCl type", "space_group": "Pm-3m (221)", "r²SCAN lattice constants, Å": [2.998, 2.998, 2.998], "r²SCAN bulk modulus, GPa": 253, "supercell": "108 sites, at least 12.72 Å from their images", "formation energy, eV per atom": {"r²SCAN": -0.44, "PBEsol": -0.35, "RPBE": -0.36, "optB86b-vdW": -0.37}, "r²SCAN mean Bader charges, e": {"Os": -2.29, "Al": 2.29}, "r²SCAN chemical potentials, in eV from the pure elements'": {"Os-rich": {"Os": 0.0, "Al": -0.89}, "Al-rich": {"Os": -0.89, "Al": 0.0}}}, "values": {"migration barrier, eV": {"r²SCAN": 3.48, "PBEsol": 3.31, "RPBE": 3.13, "optB86b-vdW": 3.2}, "vacancy's formation energy, eV": {"against pure Al": {"r²SCAN": 3.09, "PBEsol": 3.01, "RPBE": 2.78, "optB86b-vdW": 2.98}, "Os-rich": {"r²SCAN": 2.2, "PBEsol": 2.31, "RPBE": 2.06, "optB86b-vdW": 2.25}, "Al-rich": {"r²SCAN": 3.09, "PBEsol": 3.01, "RPBE": 2.78, "optB86b-vdW": 2.98}}, "activation energy with equilibrium vacancies, eV": {"Os-rich": {"r²SCAN": 5.31, "PBEsol": 5.3, "RPBE": 4.88, "optB86b-vdW": 5.15}, "Al-rich": {"r²SCAN": 6.2, "PBEsol": 6.01, "RPBE": 5.6, "optB86b-vdW": 5.88}}, "the lone vacancy": "It rebuilds itself, which gains 1.41 eV in r²SCAN with the quicker settings. Empty or shared site: Os. An atom of Os stands on a site of Al.", "binding energy of the lowest pair, eV": {"r²SCAN": 0.37, "PBEsol": 0.32, "RPBE": 0.31, "optB86b-vdW": 0.3}, "activation energy at a fixed concentration of vacancies, eV": {"r²SCAN": 3.11, "PBEsol": 2.99, "RPBE": 2.82, "optB86b-vdW": 2.9}, "the path's highest hop that moves the guest": {"in which": "an atom of Al moves 3.03 Å and the guest moves 2.39 Å", "its top over the lowest pair, eV": {"r²SCAN": 3.48, "PBEsol": 3.31, "RPBE": 3.13, "optB86b-vdW": 3.2}}, "directions": "That barrier is for travel in all three dimensions.", "agreement": "r²SCAN, PBEsol, RPBE and optB86b-vdW put the migration barrier from 3.13 to 3.48 eV, a spread of 10% of r²SCAN's value."}, "rates": {"about": "Each is log₁₀ of a rate in s⁻¹, as ν exp(−E/kT) with that functional's energy. ν is 7.6 THz, the frequency in a sine-shaped well of the limiting hop's r²SCAN height, length and mass. That leaves out the entropy and the number of equivalent hops, which can add two or more decades, and an error of 0.1 eV is 0.75 decades at 400 °C.", "one pair's passages over the highest saddle": {"100 °C": {"r²SCAN": -34.1, "PBEsol": -31.9, "RPBE": -29.5, "optB86b-vdW": -30.4}, "400 °C": {"r²SCAN": -13.2, "PBEsol": -11.9, "RPBE": -10.6, "optB86b-vdW": -11.1}, "800 °C": {"r²SCAN": -3.5, "PBEsol": -2.7, "RPBE": -1.8, "optB86b-vdW": -2.2}}}, "the lowest form, in r²SCAN": {"form": "The guest is on a site of Al, 0.1 Å from its centre. Empty or shared site: Os (2.5 Å from the guest). An atom of Os (2.8 Å from the guest) stands on a site of Al.", "guest's nearest atoms' distances, Å": {"Os": [2.56, 2.57, 2.58, 2.58, 2.6, 2.62, 2.68, 2.76], "Al": [2.91, 2.92, 3.04, 3.06, 3.07]}, "guest's Bader charge, e": 0.83, "guest's Bader volume, Å³": 2.8, "guest's moment, μB": 0.0, "relaxation volume, Å³": -2.9, "atoms around the guest (x y z from it, Å)": "Os -1.56 -1.47 -1.41; Os 1.42 -1.46 1.57; Os 1.43 1.51 1.53; Os -1.52 1.51 -1.43; Os 1.43 1.64 -1.43; Os -1.56 -1.42 1.55; Os -1.56 1.51 1.56; Os 0.08 -2.76 -0.07; Al -0.04 0.05 -2.91; Al 2.92 0.06 0.03; Al -0.09 3.04 0.09; Al -0.07 0.06 3.06; Al -3.07 0.06 0.06"}, "the highest saddle, in r²SCAN": {"on a hop in which": "an atom of Al moves 3.03 Å and the guest moves 2.39 Å", "guest's nearest atoms' distances, Å": {"Al": [2.32, 2.4, 2.46, 2.54, 2.61, 2.7], "Os": [2.53, 2.66, 2.8, 2.93, 3.01]}, "guest's Bader charge, e": 0.81, "guest's Bader volume, Å³": 2.8, "guest's moment, μB": 0.0, "relaxation volume, Å³": 0.7, "atoms around the guest (x y z from it, Å)": "Al 1.56 -1.72 0.04; Al -1.38 1.21 -1.55; Al -1.37 1.21 1.64; Os -1.10 -1.77 1.44; Al 1.71 1.21 -1.43; Al 1.72 1.22 1.55; Os 0.16 2.65 0.05; Al -1.35 -1.85 -1.43; Os -2.78 -0.36 0.08; Os 0.28 -0.42 -2.89; Os 0.24 -0.40 2.97; Os 3.36 -0.20 0.06"}, "path": {"about": "Energies here are r²SCAN's with the quicker settings, over form A, which is the lowest with the final ones. These hops can be repeated without end, and each round advances the guest by 3.0 Å along [1 0 0] on average.", "forms": {"A": {"energy, eV": 0.0, "form": "The guest is on a site of Al, 0.1 Å from its centre. Empty or shared site: Os (2.5 Å from the guest). An atom of Os (2.8 Å from the guest) stands on a site of Al."}, "B": {"energy, eV": 1.6, "form": "The guest is on a site of Al, 0.21 Å from its centre. Empty site: Al (3.2 Å from the guest)."}, "C": {"energy, eV": 0.81, "form": "The guest is on a site of Os, 0.18 Å from its centre. Empty or shared site: Al (2.5 Å from the guest). An atom of Os (2.5 Å from the guest) stands on a site of Al."}, "D": {"energy, eV": 0.06, "form": "The guest is on a site of Al, 0.12 Å from its centre. Empty or shared site: Os (2.5 Å from the guest). An atom of Os (3.9 Å from the guest) stands on a site of Al."}, "E": {"energy, eV": 1.24, "form": "The guest is on a site of Os, 0.26 Å from its centre. Empty or shared sites: Al (2.8 Å from the guest), Al (2.8 Å from the guest), Os (3.3 Å from the guest). An atom of Os lies off the sites, 2.47 Å from the guest. An atom of Os lies off the sites, 2.47 Å from the guest."}}, "hops": [{"from": "A", "to": "B", "in which": "an atom of Os moves 2.08 Å", "top, eV": 2.11}, {"from": "B", "to": "A", "in which": "an atom of Os moves 2.08 Å", "top, eV": 2.11}, {"from": "A", "to": "C", "in which": "the guest moves 2.35 Å", "top, eV": 0.94}, {"from": "C", "to": "D", "in which": "an atom of Al moves 3.03 Å and the guest moves 2.39 Å", "top, eV": 3.51}, {"from": "D", "to": "E", "in which": "the guest moves 2.64 Å and an atom of Os moves 1.74 Å", "top, eV": 1.86}, {"from": "E", "to": "D", "in which": "the guest moves 2.64 Å and an atom of Os moves 1.74 Å", "top, eV": 1.86}, {"from": "D", "to": "C", "in which": "an atom of Al moves 3.03 Å and the guest moves 2.39 Å", "top, eV": 3.51}, {"from": "C", "to": "A", "in which": "the guest moves 2.35 Å", "top, eV": 0.94}]}, "notes_on_the_results": {"doubts": ["With the quicker settings r²SCAN also found a structure 0.48 eV under the lowest pair, in which two or more host atoms are on wrong sites. It isn't counted."]}, "run_times": ["r²SCAN relaxation of the perfect supercell, in our DFT code (108 atoms): 31 s on 16 vCPUs (AMD EPYC).", "r²SCAN single points at the full cutoff, on the fine mesh with a search for lower electronic states, and on the coarse mesh, in our DFT code, 6 runs (107 to 108 atoms): 37 to 74 s each on one H100.", "single points in PBEsol, RPBE, optB86b-vdW, in our DFT code, 4 runs (107 to 108 atoms): 12 to 20 s each on one H100.", "relaxations of a reference crystal or molecule in each functional, in our DFT code, 8 runs (1 to 2 atoms): 6 to 21 s each on 8 vCPUs (AMD EPYC).", "a search for forms and paths with the learned potential PET-MAD-S 1.6, which only proposes structures (107 atoms): 1,420 s on 8 vCPUs (AMD EPYC).", "a stretch of the search for the lowest path, which is many r²SCAN relaxations and elastic bands, in our DFT code, 2 runs (107 atoms): 285 to 633 s each on one H100.", "a search for forms and paths with the learned potential PET-OMat-S 1.0, which only proposes structures (107 atoms): 3,452 s on 8 vCPUs (AMD EPYC).", "a search for single sites' forms with the learned potential PET-MAD-S 1.6, which only proposes structures, 2 runs (107 to 108 atoms): 87 to 162 s each on 4 vCPUs (AMD EPYC, Intel Xeon).", "r²SCAN relaxations of one site, in our DFT code, 2 runs (107 to 108 atoms): 40 to 82 s each on 8 vCPUs (AMD EPYC, AMD EPYC 9755)."]}